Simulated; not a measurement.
{"formula": "Ge2ON2", "space_group": "Cmc2_1", "property": "surface energy and band edges", "of": {"face": "(1 1 1)", "terminations": ["half a plane of N, with N at 0.86 Å and GeN at 1.46 Å beneath it as cut", "half a plane of N, with Ge at 0.18 Å and GeO2 at 0.85 Å beneath it as cut"]}, "method": {"name": "r²SCAN on a slab", "program": "our DFT code"}, "notes": ["The cut leaves half of one plane on each side, and a face that ends in a whole plane can have very different values.", "The cut breaks 9.0 Ge–N (1.82 to 1.83 Å) bonds per nm², for the two new faces together.", "The slab's two sides differ, so its energy and stress are their means, and any pair of numbers is in the order of the terminations.", "The slab is bare and stoichiometric. A learned potential (PET-OMat) chose its cut.", "The remaining notes are on the crystal's structure and ground state.", "The gap in r²SCAN is typically 20 to 30% too narrow, by our tests."], "caution": "Some of these results are doubtful; see the notes after them.", "structure": {"cell": {"a": 9.33, "b": 5.775, "c": 5.124}, "sites": [["Ge", "8b", 0.1751, 0.1542, 0], ["O", "4a", 0, 0.2404, 0.0817], ["N", "8b", 0.2083, 0.1283, 0.6508]], "relaxed_in": "r²SCAN", "starting_structure": "a measured one from the Crystallography Open Database", "slab": {"atoms": 100, "thickness_A": 17.7, "surface_cell": {"a": 7.51, "b": 10.97, "gamma": 109.0}}}, "values": {"mean_surface_energy_J_per_m2": null, "ionisation_energy_eV": null, "electron_affinity_eV": null}, "ground_state": {"method": "r²SCAN", "program": "our DFT code", "energy_above_hull_meV_per_atom": 4, "magnetic_order": "none"}, "notes_on_the_results": {"notes": ["As cut, the slab has an electric field inside, from a polar cut or from charge that passes between its sides, and it wasn't relaxed. Another termination of this face needn't have one. Such a field tilts a slab's levels, and makes its energy depend on its thickness. So its figures are unreliable, and none is given as a value.", "The remaining notes are on the crystal's structure and ground state.", "Only estimates put some other structures of this formula higher, so one may still be lower. They rest partly on a stored DFT result in VASP's r²SCAN, shifted by a fit to the scale of our DFT code's r²SCAN, and partly on structures that a learned potential relaxed, and DFT didn't."], "on_the_method": {"known_error": "None applies, since it gives no value."}}, "run_times": {"this_property": ["The learned potential PET-OMat, first guess at the structure, which DFT may not use (10 atoms): 13 s on 4 vCPUs (AMD EPYC).", "The learned potential PET-OMat, screening and relaxations of candidate slabs, 4 runs (at most 128 atoms): from 99 s (1 face) to 11 min (12 faces) on 16 vCPUs, summing to 18 min.", "Our DFT code, r²SCAN relaxation in a fixed cell, 4 runs (12 k-points, cell with vacuum): from 17 s (30 atoms, 5 steps) to 52 s (50 atoms, 6 steps) on 16 vCPUs (AMD EPYC), summing to 1.9 min.", "Our DFT code, r²SCAN single point, 9 runs: from 10 s (10 atoms, 80 k-points) to 48 s (30 atoms, 16 k-points, cell with vacuum) on 4 vCPUs (AMD EPYC), summing to 3.6 min.", "Our DFT code, r²SCAN single point, 11 runs: from 23 s (50 atoms, 16 k-points, cell with vacuum) to 7.3 min (100 atoms, 40 k-points, cell with vacuum) on 16 vCPUs (AMD EPYC), summing to 22 min.", "Our DFT code, r²SCAN single point with band energies, 2 runs (50 atoms, 16 k-points, bands at 28 k-points, cell with vacuum): 57 to 85 s each on 16 vCPUs (AMD EPYC).", "Our DFT code, r²SCAN single point with band energies, 2 runs (10 atoms, bands at 1 k-point): 8 s (48 k-points) and 8 s (60 k-points) on 4 vCPUs (AMD EPYC).", "Our DFT code, HSE06 single point with band energies (10 atoms, 48 k-points, bands at 2 k-points): 13 s on 16 vCPUs (AMD EPYC).", "Our DFT code, HSE06 single point, 2 runs (30 atoms, 9 k-points, cell with vacuum): 3.1 to 6.1 min each on 16 vCPUs (AMD EPYC).", "Together these used 15 vCPU-hours.", "These runs were for 5 cuts of its faces together."]}}